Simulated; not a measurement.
{"material": "A stack of WSe₂, MoSe₂ and WSe₂, from the bottom, stacked as AbA BcB CbC", "series": ["A stack of WSe₂, MoSe₂ and WSe₂, from the bottom: the stacking changes"], "method": "Plane-wave PAW DFT in VASP, with static nuclei and a dipole correction, for a free-standing stack. It's relaxed in r²SCAN+rVV10 at 380 eV and 12×12 k-points, and again in each of rev-vdW-DF2, optB86b-vdW and LDA, on that method's own lattice. The layers are strained to one lattice, at which their tensions cancel, so there is no moiré. HSE06-D3(BJ) gives single points on the r²SCAN+rVV10 structures, at 350 eV and 9×9 k-points. Levels are generalised Kohn–Sham ones, on the mesh and the lines of symmetry, or for HSE06 on its mesh and at the main method's edges and valleys. Spin–orbit coupling is left out unless it's named, and starts with spin were tried in r²SCAN+rVV10. Each layer's type of structure is assumed, and it may never have been made in that form. The stacking is chosen, and keeps its threefold symmetry. It needn't be the lowest. The FFT grids are set by hand, so that compared runs share them, and VASP warns wherever one is under its accurate size.", "definitions": "A stacking's letters are its planes' sites from the bottom, with capitals for the anions and a space between layers. Two layers are parallel if the sites run the same way from the first plane of each to its second. The binding energy is against the layers alone on the same lattice, per area of one interface, and a spacing is between the facing planes of atoms. The potential's step is the electrostatic potential in the vacuum above less that below, and so is positive where the dipole points up. An electron's vacuum level is that much higher below than above. The polarisation is the dipole per area, which is ε₀ times the step. The moved electrons are those that cross the middle of a gap as the layers are put together.", "known_errors": ["Against measurements, r²SCAN+rVV10's mean absolute error, as a share of their mean, is 16% for the steps of BN's and four dichalcogenides' parallel stacks of 2 to 6 layers (chiefly Wang et al., arXiv:2108.07659, and Cao et al., arXiv:2407.20303; 14 values, mostly too low; 18% in changes between like cases, with 13 of 16 the right way; mark met); 0.3% for hexagonal layers' lattice constants, against their bulk crystals' (11 values, mostly too high; 2.2% in changes between like cases, with 53 of 53 the right way; mark met); 1.6% for the distances between layers' middles, against their bulk crystals' (13 values, mostly too high; 3.4% in changes between like cases, with 67 of 67 the right way; mark met). The marks are our own, and were set beforehand.", "r²SCAN+rVV10's steps are 10% off measured ones in bilayers and 20% in thicker stacks, for BN and dichalcogenides. It puts MoS₂'s above those of WS₂, MoSe₂ and WSe₂, where the one study of all four puts it lowest.", "The LDA has no long-range dispersion. Its binding energies in an early sample of bilayers differ from r²SCAN+rVV10's by 34% (144 cases, mostly below, and 50% at worst).", "Band edges and gaps weren't checked against measurements. These methods' gaps, HSE06's included, are usually under a free layer's quasiparticle gap."], "layers": [{"layer": "WSe₂", "structure": "trigonal prismatic (H)", "r²SCAN+rVV10": {"own_lattice_constant_A": 3.303, "strain_percent": -0.01, "size_of_its_own_step_V": 0.0}}, {"layer": "MoSe₂", "structure": "trigonal prismatic (H)", "r²SCAN+rVV10": {"own_lattice_constant_A": 3.302, "strain_percent": 0.02, "size_of_its_own_step_V": 0.0}}], "each_layer_against_the_one_below": ["parallel", "antiparallel"], "lattice_constant_A": {"r²SCAN+rVV10": 3.303, "rev-vdW-DF2": 3.297, "optB86b-vdW": 3.295, "LDA": 3.25}, "binding_energy_meV_per_A2": {"r²SCAN+rVV10": 21.95, "LDA": 13.26}, "spacings_from_the_bottom_A": {"r²SCAN+rVV10": [3.261, 3.258], "rev-vdW-DF2": [3.166, 3.169], "optB86b-vdW": [3.18, 3.181], "LDA": [3.059, 3.057]}, "potential's_step_mV": {"r²SCAN+rVV10": -48.8, "rev-vdW-DF2": -54.8, "optB86b-vdW": -52.3, "LDA": -67.6, "HSE06-D3(BJ)": -46.3}, "methods_agree_on_its_sign": "yes", "polarisation_pC_per_m": {"r²SCAN+rVV10": -0.432, "rev-vdW-DF2": -0.485, "optB86b-vdW": -0.463, "LDA": -0.599, "HSE06-D3(BJ)": -0.41}, "electrons_moved_up_across_each_gap_1e12_per_cm2": {"r²SCAN+rVV10": [2.44, -0.96]}, "gap_eV": {"r²SCAN+rVV10": 1.233, "rev-vdW-DF2": 1.086, "rev-vdW-DF2 with spin–orbit coupling": 0.951, "optB86b-vdW": 1.11, "LDA": 1.013, "HSE06": 1.611}, "valence_and_conduction_edges_against_the_vacuum_above_eV": {"r²SCAN+rVV10": [-5.208, -3.976], "rev-vdW-DF2": [-5.209, -4.123], "rev-vdW-DF2 with spin–orbit coupling": [-5.093, -4.142], "optB86b-vdW": [-5.174, -4.063], "LDA": [-5.175, -4.162], "HSE06": [-5.404, -3.793]}, "their_places": {"r²SCAN+rVV10": ["Γ, with 20%, 53% and 27% on the layers from the bottom", "K, with 0%, 100% and 0% on the layers from the bottom"], "rev-vdW-DF2 with spin–orbit coupling": ["K, with 0%, 2% and 98% on the layers from the bottom", "0.56 of the way from Γ to K, with 30%, 59% and 11% on the layers from the bottom"], "HSE06": ["Γ, with 21%, 51% and 28% on the layers from the bottom", "K, with 0%, 100% and 0% on the layers from the bottom"]}, "r²SCAN+rVV10_structure": {"cell_A": [[2.8604, -1.6514, 0.0], [2.8604, 1.6514, 0.0], [0.0, 0.0, 31.0]], "fractional_positions": {"Se": "0.0000 0.0000 0.2337; 0.0000 0.0000 0.3413; 0.3333 0.3333 0.4465; 0.3333 0.3333 0.5536; 0.6667 0.6667 0.6587; 0.6667 0.6667 0.7663", "W": "0.3333 0.3333 0.2874; 0.3333 0.3333 0.7125", "Mo": "0.6667 0.6667 0.5000"}}, "run_times": ["r²SCAN+rVV10 relaxation in VASP, 8 runs (3 atoms): 38 to 112 s each on 8 vCPUs (AMD EPYC).", "r²SCAN+rVV10 relaxation in VASP, 5 runs (3 to 9 atoms): 89 to 323 s each on 16 vCPUs (AMD EPYC, Intel Xeon).", "r²SCAN+rVV10 single point and bands in VASP (9 atoms): 205 s on 16 vCPUs (AMD EPYC).", "rev-vdW-DF2 relaxation in VASP, 11 runs (3 to 9 atoms): 27 to 274 s each on 8 vCPUs (AMD EPYC, Intel Xeon).", "rev-vdW-DF2 single point and bands in VASP (9 atoms): 159 s on 16 vCPUs (AMD EPYC).", "rev-vdW-DF2 single point and bands with spin–orbit coupling in VASP (9 atoms): 303 s on 32 vCPUs (AMD EPYC).", "optB86b-vdW relaxation in VASP, 11 runs (3 to 9 atoms): 34 to 324 s each on 8 vCPUs (AMD EPYC, Intel Xeon).", "optB86b-vdW single point and bands in VASP (9 atoms): 95 s on 16 vCPUs (AMD EPYC).", "LDA relaxation in VASP, 11 runs (3 to 9 atoms): 19 to 341 s each on 8 vCPUs (AMD EPYC).", "LDA single point and bands in VASP (9 atoms): 53 s on 16 vCPUs (AMD EPYC).", "r²SCAN+rVV10 single points with spin in VASP (9 atoms): 966 s on 16 vCPUs (AMD EPYC).", "r²SCAN+rVV10 single points of the layers, together and alone, in VASP (9 atoms): 302 s on 16 vCPUs (AMD EPYC).", "HSE06-D3(BJ) single point in VASP (9 atoms): 1,826 s on 32 vCPUs (AMD EPYC)."]}